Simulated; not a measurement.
{"formula": "ZnIn2O4", "space_group": "Fd-3m", "property": "point defect", "of": {"defect": "In on Zn's site"}, "method": {"name": "DD-RSH-CAM supercell at one k-point, with the atoms held where r²SCAN left them after a search in PBEsol, and corrected for its size", "program": "VASP 6.6.1, with our DFT code for the band gap and the permittivities, and pydefect 0.10.1 for the correction"}, "notes": ["Charges from +1 to −1 were calculated, in a supercell of 84 atoms whose images lie 10.9 Å apart. There, at one mean-value k-point, away from Γ, VASP relaxed nine defect structures with PBEsol, and then, with r²SCAN, the best at each charge that the defect held. A relaxation stops, often at its first step in the second functional, once it is predicted to gain under 4 meV more in the first or 8 meV in the second, and that gain is counted. One that runs out of steps may have up to 50 meV left. The size correction (after Kumagai and Oba) uses a static permittivity of 10.5.", "Only the nearest neighbours are listed, so longer bonds may be left out.", "The remaining notes are on the crystal's structure and ground state.", "The gap of an oxide of Zn, Cd, In or tetravalent Sn in r²SCAN is often half the real one."], "caution": "Some of these results are doubtful; see the notes after them.", "values": {"host_band_gap_eV": 4.18, "stable_charges": [1, 0], "transition_levels": [{"charges": "+1/0", "above_valence_band_eV": 4.15, "below_conduction_band_eV": 0.03, "kind": "shallow donor"}]}, "structure": {"origin_choice": 2, "cell": {"a": 8.925}, "sites": [["Zn", "8a", 0.125, 0.125, 0.125], ["In", "16d", 0.5, 0.5, 0.5], ["O", "32e", 0.256, 0.256, 0.256]], "relaxed_in": "r²SCAN", "starting_structure": "a calculated one from the Materials Project"}, "ground_state": {"method": "r²SCAN", "program": "our DFT code", "energy_above_hull_meV_per_atom": 33, "magnetic_order": "none"}, "notes_on_the_results": {"notes": ["VASP then ran DD-RSH-CAM on two of the defect's structures and on the perfect cell, with the atoms held. Those are the states that were stable in r²SCAN or might become so, and the hybrid hasn't tested any other charge. The valence-band top is the perfect cell's highest level, moved by r²SCAN's step from its k-point to the true top, and the gap of 4.2 eV is DD-RSH-CAM's by our DFT code. DD-RSH-CAM's share of exact exchange falls from 100% at short range to 24% at long range, which is the inverse of the crystal's electronic permittivity, and is half way between at 0.3 Å.", "As the Fermi level rises through the gap, the defect's charge goes from +1 to 0. (+1/0) is shallow: no deeper state of its electron was found, and a hydrogen-like model with a calculated band mass of 0.22 free-electron masses binds it by roughly 0.027 eV. No negative state was found to be stable in the gap.", "Counting from the valence-band top, the study from r²SCAN's energies, in HSE06's gap of 3.0 eV, has (+1/0) shallow, about 0.027 eV from the conduction-band bottom by a hydrogen-like model.", "At a charge of +1, it has 4 O at 2.06 Å, where Zn had 4 O at 2.02 Å.", "In DD-RSH-CAM some of the charge is in a band at a charge of 0, so that state is left out.", "At a charge of −1 the extra electrons spread widely from each of the search's usual starting structures that settled in PBEsol, whose conduction band lies too low. So three distorted starting structures were relaxed again at a k-point where that band lies 1.06 eV higher. None gave a settled structure with those electrons localised in the gap. A DX centre isn't ruled out.", "These further numbers aren't settled. A state at a charge of 0 isn't counted, since some of the charge is in a band. If it is counted, then by DD-RSH-CAM's own states, at +1 and 0, (+1/0) lies 0.32 eV inside the conduction band. The energy of so spread an electron depends on the cell. At its one k-point, the perfect crystal's lowest empty level lies 0.97 eV above the conduction-band bottom, and the electron gains up to 0.41 eV by exchange with itself.", "A shallow level's depth isn't the hybrid's own, since the model takes its mass and permittivity from the study in r²SCAN. In our tests on nine oxides of Zn, Cd or main-group metals, DD-RSH-CAM's gap was always wider than the measured one, by 0.7 eV on average. So this gap may be too wide, and levels may lie nearer one edge or both than is given.", "The remaining notes are on the crystal's structure and ground state.", "Learned potentials relaxed some other structures of this formula and put them higher, and DFT didn't calculate them, so one may still be lower."], "on_the_method": {"known_error": "This sort of defect wasn't checked systematically, but donors' levels deeper than 0.1 eV were 0.4 eV from measured ones on average, and anion vacancies' 0.2 eV."}}, "run_times": {"this_property": ["Our DFT code, r²SCAN DFPT permittivity and Born charges with their ground state (14 atoms, 5×5×5 k-mesh, further k-points of its own for the field's response): 33 s on 4 vCPUs (AMD EPYC 9R45).", "Our DFT code, RPA@r²SCAN dielectric matrix at one q-point with its ground state (14 atoms, 4 k-points, 742 empty bands, 150 eV screening cutoff): 12 s on 16 vCPUs (AMD EPYC).", "Our DFT code, DD-RSH-CAM single point (14 atoms, 4×4×4 k-mesh): 21 s on 16 vCPUs (AMD EPYC).", "Our DFT code, r²SCAN single point (14 atoms, 4×4×4 k-mesh): 4 s on 4 vCPUs (Intel Xeon 6975P-C).", "Our DFT code, HSE06 single point (14 atoms, 4×4×4 k-mesh): 18 s on 16 vCPUs (Intel Xeon).", "Our DFT code, r²SCAN single point with band energies (14 atoms, 5×5×5 k-mesh, bands at 4 k-points): 6 s on 4 vCPUs (Intel Xeon 6975P-C).", "Our DFT code, r²SCAN DFPT Γ-point phonons, permittivity and Born charges with their ground state (14 atoms, 5×5×5 k-mesh, further k-points of its own for the field's response): 2.7 min on 4 vCPUs (AMD EPYC).", "pydefect, finite-size charge corrections, 9 runs: 2 to 4 s each on 4 vCPUs, summing to 23 s.", "Its runs, timed or not, include those on the perfect crystal, and the semilocal search for the defect's structures."]}}